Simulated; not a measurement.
{"formula": "CuScSe2", "space_group": "C2/m", "property": "refractive index and optical absorption", "method": {"name": "r²SCAN by independent particles, moved to HSE06's gap, without excitons, local fields, phonons or spin–orbit coupling", "program": "dft", "known_error": "In our tests on 54 crystals with direct gaps over 1.2 eV, it missed the refractive index measured below the gap by 3% on average, while Abbe numbers were about a quarter too high, and absorption near the edge was often only half the measured."}, "notes": ["The onsets share the error of HSE06's gap. In our tests on 80 compounds of Cu or Ag, HSE06 missed the measured gap by 0.35 eV on average, and was usually too narrow.", "The remaining notes are on the crystal's structure and ground state.", "r²SCAN puts Cu's and Ag's filled d levels too high, so such a compound's gap is typically 0.6 to 1.1 eV too narrow, and can close."], "caution": "Some of these results are doubtful; see the notes after them.", "values": {"refractive_index_at_long_wavelengths": 3.07, "electronic_permittivity": 9.41, "refractive_index_at_589_nm": 3.76, "refractive_index_at_589_nm_by_polarisation": {"nearly perpendicular to the bc plane": 3.59, "along b": 3.76, "at 5° from c": 3.94}, "birefringence_at_long_wavelengths": 0.076, "birefringence_at_589_nm": 0.351, "abbe_number": null, "onset_of_direct_absorption_at_1_per_μm_eV": 1.51, "onset_above_band_gap_eV": 0.12, "onset_of_direct_absorption_at_10_per_μm_eV": 2.3, "direct_absorption_at_589_nm_per_μm": 4.2, "efficiency_of_an_ideal_solar_cell_0.5_μm_thick_by_direct_absorption_percent": 29.0}, "structure": {"cell": {"a": 14.423, "b": 3.898, "c": 6.697, "beta": 116.62}, "sites": [["Cu", "4i", 0.1878, 0, 0.5295], ["Sc", "2a", 0, 0, 0], ["Sc", "2d", 0, 0.5, 0.5], ["Se", "4i", 0.1164, 0, 0.7882], ["Se", "4i", 0.3769, 0, 0.7216]], "relaxed_in": "r²SCAN", "starting_structure": "a calculated one from the Open Quantum Materials Database"}, "ground_state": {"method": "r²SCAN", "program": "dft", "energy_above_hull_meV_per_atom": 35, "magnetic_order": "none"}, "notes_on_the_results": {"notes": ["Every transition is moved up by 0.62 eV, which makes the least direct gap 1.39 eV, as in HSE06. That is also its band gap.", "The transition across r²SCAN's least direct gap, at Γ, is weak: its Kane energy 2|p|²/m is 0.32 eV, as a mean over polarisations. That is summed over the 2 transitions within about 0.03 eV of the lowest. The first transition at that point whose mean Kane energy is 1 eV or more lies 0.75 eV higher.", "Some polarisation reaches 1 per μm at 1.45 eV, and at 2.11 eV all of them do, a spread of 0.65 eV. The first polarisation lies nearly perpendicular to the bc plane and the last at 9° from c, 85° apart.", "Up to 8 eV, the mean ε₂, smoothed by 0.1 eV, has peaks of 12 at 2.7 eV and 10 at 4.0 eV.", "Light of 589 nm lies above the direct gap, so the index there is the real part of a complex one, which we haven't tested and which can change fast with the wavelength. The mean index rises by 0.6828 from 656 to 486 nm, for an Abbe number of 4.1, which doesn't count, since the crystal absorbs at or near those wavelengths.", "Sunlight (AM1.5G) offers 33.4 mA/cm² above the band gap of 1.39 eV, of which a film 500 nm thick on a mirror, with no reflection at its front, absorbs 29.0. With only the radiative loss of a perfect absorber with that gap, a film's efficiency would be 29.0%.", "Spin–orbit coupling, which is left out, narrows the band gap by 0.08 eV, and may move the onsets by as much.", "The remaining notes are on the crystal's structure and ground state.", "The crystal lies 35 meV per atom above another structure of this formula, one from the Materials Project in space group C2/m too but with its atoms arranged differently."]}, "run_times": {"this_property": ["HSE06 single point with band energies (8 atoms, 108 k-points, bands at 4 k-points): 25 s on 16 vCPUs (AMD EPYC).", "r²SCAN single point with independent-particle optics (8 atoms, 192 k-points, 96-point k-mesh for the optics, 105 bands, k·p interpolation between the k-points): 65 s on 4 vCPUs (AMD EPYC).", "r²SCAN single point with independent-particle optics (8 atoms, 192 k-points, 1 k-point for the optics, 22 empty bands): 32 s on 4 vCPUs (Intel Xeon).", "Together these used 13 vCPU-minutes."]}}